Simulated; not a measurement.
{"formula": "Cs2PbV2O7", "space_group": "R-3m", "property": "effective masses", "method": {"name": "r²SCAN without spin–orbit coupling or phonons, as the bare bands' conductivity masses, averaged over each edge's carriers at 300 K", "program": "The DFT code and BoltzTraP2 26.3.1"}, "notes": ["A carrier's mass is the harmonic mean over directions.", "The distance to the next band is the least at one k-point, among the states within 0.1 eV of the edge.", "Spin–orbit coupling on its heavy atoms can change the masses markedly.", "Values are capped at 50 mₑ. A heavier mass is only rough, and the interpolation's noise can make it far too light.", "Coordinates of k are in the reciprocal axes of the conventional cell.", "The remaining notes are on the crystal's structure and ground state.", "In a chromate or an alkali metal's vanadate, the gap in r²SCAN can be too wide, as four were by 15 to 23% in our tests."], "caution": "Some of these results are doubtful; see the notes after them.", "values": {"electron_mass_mₑ": 2.9, "electron_masses_by_direction_mₑ": {"in the ab plane": 3.3, "along c": 2.3}, "electron_density_of_states_mass_mₑ": 5.6, "effective_density_of_conduction_states_at_300_K_per_cm3": 3.3e+20, "conduction_bottom_at": "zone-boundary point k = (0.5, 0, 0.5)", "distance_to_the_next_conduction_band_eV": 0.09, "hole_mass_mₑ": 12, "hole_masses_by_direction_mₑ": {"in the ab plane": 8.4, "along c": "over 50"}, "hole_density_of_states_mass_mₑ": 15, "effective_density_of_valence_states_at_300_K_per_cm3": 1.4e+21, "valence_top_at": "near k = (0.32, 0.34, 0.16)", "distance_to_the_next_valence_band_eV": 0.26}, "structure": {"cell": {"a": 6.395, "c": 22.367}, "sites": [["Cs", "6c", 0, 0, 0.2544], ["Pb", "3a", 0, 0, 0], ["V", "6c", 0, 0, 0.4201], ["O", "3b", 0, 0, 0.5], ["O", "18h", 0.1439, 0.8561, 0.6046]], "relaxed_in": "r²SCAN", "starting_structure": "a calculated one from the Alexandria database"}, "ground_state": {"method": "r²SCAN", "program": "dft", "energy_above_hull_meV_per_atom": 27, "magnetic_order": "none"}, "notes_on_the_results": {"notes": ["Holes, whose edge lies at a point near k = (0.32, 0.34, 0.16): 8.37 mₑ in the ab plane and 110 along c, with a harmonic mean of 12.1. Their density-of-states mass, with all bands and valleys, is 14.6 mₑ. At the edge's own wavevector, the next band lies 0.47 eV lower. Among the states within 0.1 eV of the edge, that vertical distance falls to about 0.26 eV."], "on_the_method": {"known_error": "We have no test on bands as narrow as its holes', whose masses depend strongly on the functional, and whose real carriers often hop as small polarons."}}, "run_times": {"this_property": ["r²SCAN single point with band energies, 3 runs (12 atoms, 36 k-points): from 7 s (bands at 1 k-point) to 15 s (bands at 32 k-points) on 4 vCPUs (Intel Xeon), summing to 33 s.", "r²SCAN single point with band energies, 3 runs (12 atoms, 36 k-points): from 6 s to 30 s (both of those: bands at 320 k-points) on 16 vCPUs, summing to 56 s.", "BoltzTraP2, band interpolation and Boltzmann transport (12 atoms, 6 bands, 174 irreducible k-points): 5 s on 4 vCPUs (Intel Xeon).", "Together these used 17 vCPU-minutes."]}}